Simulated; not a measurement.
{"formula": "CaCu9Sn4", "space_group": "I4/mcm", "property": "plasma frequency and Fermi velocity", "method": {"name": "r²SCAN", "program": "The DFT code and BoltzTraP2 26.3.1", "known_error": "In our tests on 28 metals, its plasma frequencies missed the measured ones by 13% in the median and were mostly too high, most of all in the magnets Fe and FeSn, at 1.7 and 2.6 times the measured."}, "notes": ["BoltzTraP2 interpolated the bands from 126 irreducible k-points. The sums over the Fermi surface are at 300 K, without spin–orbit coupling. The plasma frequency is Drude's, unscreened. All electrons are taken to have one mean free path λ, which isn't calculated. Correlations that make electrons heavier are left out."], "structure": {"cell": {"a": 8.58, "c": 12.341}, "sites": [["Ca", "4a", 0, 0, 0.25], ["Cu", "4d", 0, 0.5, 0], ["Cu", "16k", 0.0549, 0.2023, 0], ["Cu", "16l", 0.1075, 0.6075, 0.3259], ["Sn", "16l", 0.186, 0.686, 0.1262]], "relaxed_in": "r²SCAN", "starting_structure": "a calculated one from the Materials Project"}, "values": {"plasma_frequency_eV": 3.06, "rms_fermi_velocity_1e5_m_per_s": 5.52, "resistivity_times_mean_free_path_1e-16_ohm_m2": 31.0, "lowest_plasma_frequency_eV": 2.85, "highest_plasma_frequency_eV": 3.16, "resistivity_times_mean_free_path_along_best_axis_1e-16_ohm_m2": 29.0, "resistivity_times_mean_free_path_along_worst_axis_1e-16_ohm_m2": 35.7}, "ground_state": {"method": "r²SCAN", "program": "dft", "energy_above_hull_meV_per_atom": 0, "magnetic_order": "none"}, "notes_on_the_results": {"notes": ["The plasma frequency is 3.16 eV in the ab plane and 2.85 along c, with a root mean square of 3.06. On their own k-mesh, these sums have 0.19 states per eV and atom at the Fermi level.", "The resistivity times λ is 29.0 × 10⁻¹⁶ Ω m² in the ab plane and 35.7 along c, with a harmonic mean of 31.0."]}, "run_times": {"this_property": ["r²SCAN single point with band energies, 5 runs (28 atoms, 5×5×5 k-mesh): from 18 s (bands at 27 k-points) to 2.2 min (bands at 320 k-points) on 16 vCPUs (AMD EPYC), summing to 6.2 min.", "BoltzTraP2, band interpolation and Boltzmann transport, 3 runs (28 atoms, 6 bands): from 4 s (27 irreducible k-points) to 5 s (59 irreducible k-points) on 4 vCPUs (AMD EPYC), summing to 13 s.", "Together these used 99 vCPU-minutes."]}}